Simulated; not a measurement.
{"series": "Core levels after a step on amorphous InGaZnO₄ with 6.9 OH per nm²: first MCl₃ binds at O–H and loses Cl as HCl; and in this step the grafted group loses Cl as HCl to another O–H", "what_changes": "the central atom M", "about": "These values are gathered from the members' own records, and the series may have further members that aren't given here. A pair of members is compared in the methods that have both. The methods disagree on it if two put it in opposite orders, each by more than any stated margin, and it's otherwise too close to tell if one is within that margin. Signs are counted likewise. A percentage is null where the mean size is within the margin. Agreement between methods doesn't show that they're right.", "quantities": [{"quantity": "Cl 2p3/2 binding energy from the clean face's vacuum level, in eV", "methods_and_checks": ["Plane-wave PAW DFT in VASP 6.6.1, as the difference of total energies with and without a core hole, corrected on a surface for the hole's periodic images. Each functional takes the same structure, which r²SCAN+rVV10 in our DFT code relaxed, mostly from a learned potential's proposal. Each element's binding energies are tied to one measured line, so the functionals' agreement on their size shows little, and it's their changes between members that test them. The runs have a frozen core, and on our test molecules r²SCAN's 2p shifts of Al, Si, P and S were on average 6 to 7% larger than all-electron PySCF's, by up to 0.6 eV, and some metals' were off by as large a share or more. A small shift whose initial- and final-state parts nearly cancel can be off by a larger one. A member with unlike atoms of an element gives the sort that its note names. Unless the quantity names an element, that atom can be of another element from one member to the next, as the one that binds comes first. Outside metals each face has its own zero, its vacuum level, so a change of binding energy between faces includes that of their potentials, and spectra wouldn't show it as it stands. Members can differ in their site and coverage, and their own records have the known errors."], "members": [{"member": "Al", "note": "2p3/2 of Cl in AlCl, bonded to Al; its own record has a doubt; its sort is unchecked against measurements", "r²SCAN": 203.39, "HSE06": 203.36, "PBEsol": 203.44}, {"member": "B", "note": "2p3/2 of Cl in BCl, bonded to B; its sort is unchecked against measurements", "r²SCAN": 204.03, "HSE06": 204.08, "PBEsol": 203.99}], "agreement": {"margin": 0.1, "all methods": {"on_each_member's_sign": {"agree": 2, "disagree": 0}, "on_each_pair's_order": {"agree": 1, "disagree": 0}}, "HSE06 against r²SCAN": {"on_each_member's_sign": {"agree": 2, "disagree": 0}, "on_each_pair's_order": {"agree": 1, "disagree": 0}, "mean_difference": 0.01, "mean_absolute_difference_as_percent_of_the_mean_size": 0.0, "mean_absolute_difference_in_changes_between_members_as_percent_of_their_mean_size": 12.5}, "PBEsol against r²SCAN": {"on_each_member's_sign": {"agree": 2, "disagree": 0}, "on_each_pair's_order": {"agree": 1, "disagree": 0}, "mean_difference": 0.005, "mean_absolute_difference_as_percent_of_the_mean_size": 0.0, "mean_absolute_difference_in_changes_between_members_as_percent_of_their_mean_size": 14.1}}}, {"quantity": "shift from the substrate's own line, of a surface atom that the species has changed, in eV", "methods_and_checks": ["Plane-wave PAW DFT in VASP 6.6.1, as the difference of total energies with and without a core hole, corrected on a surface for the hole's periodic images. Each functional takes the same structure, which r²SCAN+rVV10 in our DFT code relaxed, mostly from a learned potential's proposal. Each element's binding energies are tied to one measured line, so the functionals' agreement on their size shows little, and it's their changes between members that test them. The runs have a frozen core, and on our test molecules r²SCAN's 2p shifts of Al, Si, P and S were on average 6 to 7% larger than all-electron PySCF's, by up to 0.6 eV, and some metals' were off by as large a share or more. A small shift whose initial- and final-state parts nearly cancel can be off by a larger one. A member with unlike atoms of an element gives the sort that its note names. Unless the quantity names an element, that atom can be of another element from one member to the next, as the one that binds comes first. Outside metals each face has its own zero, its vacuum level, so a change of binding energy between faces includes that of their potentials, and spectra wouldn't show it as it stands. Members can differ in their site and coverage, and their own records have the known errors."], "members": [{"member": "Al", "note": "1s of surface O bonded to H and In, and to Al of the species; its own record has a doubt; its sort is unchecked against measurements", "r²SCAN": 2.17, "HSE06": 2.13, "PBEsol": 2.09}, {"member": "B", "note": "1s of surface O bonded to In and Zn, and to B of the species; its sort is unchecked against measurements", "r²SCAN": 1.06, "HSE06": 1.09, "PBEsol": 1.02}], "agreement": {"margin": 0.1, "all methods": {"on_each_member's_sign": {"agree": 2, "disagree": 0}, "on_each_pair's_order": {"agree": 1, "disagree": 0}}, "HSE06 against r²SCAN": {"on_each_member's_sign": {"agree": 2, "disagree": 0}, "on_each_pair's_order": {"agree": 1, "disagree": 0}, "mean_difference": -0.005, "mean_absolute_difference_as_percent_of_the_mean_size": 2.2, "mean_absolute_difference_in_changes_between_members_as_percent_of_their_mean_size": 6.3}, "PBEsol against r²SCAN": {"on_each_member's_sign": {"agree": 2, "disagree": 0}, "on_each_pair's_order": {"agree": 1, "disagree": 0}, "mean_difference": -0.06, "mean_absolute_difference_as_percent_of_the_mean_size": 3.7, "mean_absolute_difference_in_changes_between_members_as_percent_of_their_mean_size": 3.6}}}]}